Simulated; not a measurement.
{"formula": "Au3GeP7", "space_group": "P2_1/m", "property": "Seebeck coefficient against doping and temperature", "of": {"carriers": "electrons"}, "method": {"name": "Boltzmann equation at a constant relaxation time, on HSE06's bands with spin–orbit coupling, as our own script fitted them to its levels and r²SCAN's", "program": "The DFT code and BoltzTraP2 26.3.1", "known_error": "In our tests on five undoped semimetals at 300 K, it had the wrong sign in two, and missed the measured coefficients by 8 to 79 μV/K, while it gave another, Fe₂VAl, a false gap of about 1 eV. In later tests with the DFT code on ScAs and WSi₂, whose bands overlap by over 1 eV, it had the right signs, and missed their small coefficients by up to 7 μV/K. Our only test on a doped crystal whose bands overlap by over 0.1 eV in r²SCAN was Cu₃SbSe₄, which is really a semiconductor, and there it missed measured coefficients by up to 370 μV/K."}, "notes": ["BoltzTraP2 interpolated the bands from 500 k-points that symmetry leaves distinct, and misses further points near the edges by about 2 meV.", "Each mass is that of one parabolic band with as many electrons and the same conductivity or Seebeck coefficient. Those are of the electrons alone, and count the undoped crystal's own among them.", "The values without an axis are for grains of all orientations side by side. In so low a symmetry the axes are the conductivity's principal ones, which are found anew at each doping and temperature.", "While one sign of carrier conducts, the coefficient depends on how the relaxation time changes with energy, and not on its length. The second set of values has scattering in proportion to the density of states, which in doped crystals missed measurements by more, nearly always falling short, and sometimes had the wrong sign. Among undoped semimetals it had the measured sign in CoSi, NbP, NbAs, TaAs and ScAs, but on r²SCAN's bands not in Fe₂VAl.", "Doping only moves the Fermi level in the static crystal's bands, which is crude at 10²¹ per cm³. Phonon drag and polarons are left out, and whether the crystal can be so doped or so heated isn't calculated."], "caution": "Some of these results are doubtful; see the notes after them.", "values": {"net_doping_per_cm3": [1e+18, 1e+19, 1e+20, 1e+21], "seebeck_coefficient_microvolt_per_K": {"300 K": [-15, -36, -66, -18], "600 K": [-9, -21, -86, -37], "900 K": [-8, -15, -70, -57]}, "seebeck_coefficient_with_scattering_by_density_of_states_microvolt_per_K": {"300 K": [-51, -61, -43, 12], "600 K": [-58, -61, -64, 14], "900 K": [-51, -53, -60, 10]}, "seebeck_coefficient_by_axis_microvolt_per_K": {"best conducting": {"300 K": [49, -120, -69, -22], "600 K": [77, 65, -116, -42], "900 K": [86, 80, -136, -60]}, "second": {"300 K": [-119, 24, -58, 3], "600 K": [-139, -139, -44, -6], "900 K": [-146, -146, 9, -19]}, "third": {"300 K": [89, 71, -68, -31], "600 K": [89, 77, -55, -63], "900 K": [78, 70, -23, -92]}}, "conductivity_over_relaxation_time_1e18_per_ohm_m_s": {"300 K": [3.3, 3.4, 8.4, 50], "600 K": [6.6, 6.7, 9.5, 49], "900 K": [10, 11, 12, 47]}, "conductivity_over_relaxation_time_by_axis_1e18_per_ohm_m_s": {"best conducting": {"300 K": [4.3, 4.8, 15, 94], "600 K": [8.9, 8.7, 16, 91], "900 K": [14, 14, 19, 87]}, "second": {"300 K": [4.2, 4.2, 7.9, 32], "600 K": [8.0, 8.6, 9.4, 31], "900 K": [13, 13, 13, 30]}, "third": {"300 K": [1.5, 1.3, 2.1, 24], "600 K": [2.8, 2.7, 2.8, 24], "900 K": [4.7, 4.6, 4.5, 24]}}, "undoped_seebeck_coefficient_microvolt_per_K": {"300 K": -13, "600 K": -8, "900 K": -7}, "undoped_seebeck_coefficient_with_scattering_by_density_of_states_microvolt_per_K": {"300 K": -49, "600 K": -57, "900 K": -51}, "undoped_seebeck_coefficient_by_axis_microvolt_per_K": {"best conducting": {"300 K": 52, "600 K": 79, "900 K": 87}, "second": {"300 K": -119, "600 K": -139, "900 K": -146}, "third": {"300 K": 91, "600 K": 90, "900 K": 79}}, "undoped_conductivity_over_relaxation_time_1e18_per_ohm_m_s": {"300 K": 3.3, "600 K": 6.6, "900 K": 10}, "undoped_conductivity_over_relaxation_time_by_axis_1e18_per_ohm_m_s": {"best conducting": {"300 K": 4.3, "600 K": 8.9, "900 K": 14}, "second": {"300 K": 4.1, "600 K": 8.0, "900 K": 13}, "third": {"300 K": 1.5, "600 K": 2.8, "900 K": 4.7}}, "undoped_carriers_of_each_sign_per_cm3": {"300 K": 2e+19, "600 K": 4.6e+19, "900 K": 8.2e+19}, "fermi_level_above_the_conduction_band_bottom_eV": {"300 K": [0.03, 0.04, 0.12, 0.5], "600 K": [0.04, 0.05, 0.12, 0.49], "900 K": [0.05, 0.06, 0.11, 0.47]}, "conductivity_mass_in_electron_masses": {"300 K": [0.3, 0.3, 0.34, 0.56], "600 K": [0.34, 0.34, 0.36, 0.58], "900 K": [0.38, 0.38, 0.39, 0.6]}, "seebeck_mass_in_electron_masses": {"300 K": [0.57, 0.56, 0.51, 0.6], "600 K": [0.54, 0.54, 0.54, 0.63], "900 K": [0.55, 0.55, 0.56, 0.64]}, "highest_power_factor_over_relaxation_time_1e10_W_per_m_K2_s": {"300 K": 3.7, "600 K": 11, "900 K": 18}, "doping_at_that_power_factor_per_cm3": {"300 K": 9e+19, "600 K": 3e+20, "900 K": 4e+20}, "seebeck_coefficient_at_that_power_factor_microvolt_per_K": {"300 K": -70, "600 K": -76, "900 K": -83}, "overlap_of_these_bands_eV": 0.04}, "structure": {"cell": {"a": 6.237, "b": 10.892, "c": 6.345, "beta": 108.16}, "sites": [["Au", "2e", 0.0674, 0.25, 0.3053], ["Au", "4f", 0.3122, 0.6064, 0.6904], ["Ge", "2e", 0.6956, 0.25, 0.9557], ["P", "2e", 0.2861, 0.25, 0.7163], ["P", "4f", 0.1686, 0.0794, 0.831], ["P", "4f", 0.2014, 0.5962, 0.2854], ["P", "4f", 0.283, 0.0884, 0.1944]], "relaxed_in": "r²SCAN", "starting_structure": "a guess, made by putting other elements into another crystal's structure, and relaxing or resizing it with learned potentials"}, "ground_state": {"method": "r²SCAN", "program": "dft", "energy_above_hull_meV_per_atom": 23, "magnetic_order": "none"}, "notes_on_the_results": {"notes": ["The bands are r²SCAN's, corrected by a fit to HSE06's own levels at 49 k-points. Near the edges the fit misses a point that is left out of it by about 14 meV, on average.", "The bands have an overlap of 0.04 eV, against an overlap of 0.30 eV in r²SCAN with spin–orbit coupling. A narrow gap or an overlap can change much with the method, and these results with it. HSE06 was made self-consistent on a thin k-mesh, which can widen a narrow gap by about 0.05 eV.", "Within 0.3 eV of their bottom, the conduction bands have minima at a point near k = (0.18, 0, 0.43) (2 valleys) and at the zone-boundary point k = (0, 0, 0.5) (one valley, 0.25 eV higher). Here k is in the reciprocal axes of the conventional cell. Near the valence band's top the fit misses one of HSE06's own levels by 35 meV. Valleys with a barrier of under 15 meV between them count as one.", "If the real crystal has a gap, even HSE06 may leave it too narrow or closed, since the structure was relaxed without one, which can move the bonds that set it.", "The undoped crystal's own electrons and holes change the coefficient by 10 μV/K or more up to 10¹⁹ per cm³ at 300 K, up to 10²⁰ at 600 K and up to 10²⁰ at 900 K, and the second set's often at heavier doping and lower temperature too. Those values hang on the overlap, and on giving electrons and holes the same relaxation time.", "The undoped values hang on the overlap, and the coefficient above all on the assumption that electrons and holes have the same relaxation time.", "The highest power factor is sought among the dopings of 10¹⁷ to 10²¹ per cm³ that give the coefficient the carriers' own sign, and leave the Fermi level within 0.5 eV of the overlap. At 300, 600 and 900 K its coefficient is under 100 μV/K in size, so the carriers' own conduction of heat would leave a poor thermoelectric."]}, "run_times": {"this_property": ["r²SCAN+SOC single point with band energies, 16 runs (22 atoms, 144 k-points): from 57 s (bands at 8 k-points) to 2.4 min (bands at 65 k-points) on 16 vCPUs (Intel Xeon), summing to 25 min.", "Gaussian-process model of a hybrid's correction to the bands, 4 runs: 1 to 3 s each on 4 vCPUs, summing to 6 s.", "HSE06+SOC single point with band energies, 7 runs (22 atoms, 12 k-points, bands at 6 k-points, light settings): 50 s to 2.0 min each on 32 vCPUs, summing to 9.2 min.", "BoltzTraP2, band interpolation and Boltzmann transport (22 atoms, 9 bands, 500 irreducible k-points): 15 s on 4 vCPUs (AMD EPYC).", "BoltzTraP2, band interpolation and search for valleys (22 atoms, 9 bands, 500 irreducible k-points): 12 s on 4 vCPUs (AMD EPYC).", "Together these used 12 vCPU-hours."]}}